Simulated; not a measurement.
{"formula": "La3Cu4Ge4", "space_group": "Immm", "property": "orbital make-up of the electronic states", "method": {"name": "r²SCAN, with Löwdin's projections of the states", "program": "our DFT code", "known_error": "In our tests on 61 crystals, our DFT code and VASP agreed within 0.05 eV on a centre and 1 point on a share nine times in ten, but another choice of orbitals often changes a share by 10 to 60% of itself, and typically moves a centre by 0.1 eV, or by 0.3 for an early metal's d and 0.7 for a metal's p."}, "notes": ["Our DFT code projects the states on free atoms' orbitals, made orthogonal by Löwdin's method, and our own script averages over energy, so counts and shares are approximate.", "A shell's centre is the mean energy of the middle 80% of its filled states, over all its element's atoms, and its marks are the means around their 10% and 90% points. Its count includes its share of the bonds, so a formally empty shell has one too.", "Energies are from the Fermi level, and states are counted down to −12 eV, or −17 for La 5d, Ge 4s and Ge 4p. A shell may have gaps between its marks, so its centre is a mean and needn't be a level. Weight in a distant band can pull a mark far out, and the centre too.", "Densities of states are of both spins, and are converged to about 5%, except beside narrow peaks and in dips. Those at the Fermi level are averaged over about 0.1 eV, so beside a steep edge they take in its tail.", "The rest of the states lies in shells that aren't named, such as most elements' outer s, or in no orbital, as between the atoms. Most metals' empty p shells aren't projected on, so their neighbours' counts and shares take in part of that weight.", "The d shell of La is wide enough to take in part of the neighbours' states, so its weight in the filled states and at the Fermi level can be too high.", "The f shell of La is empty in the free atom, so its count is mixed in from other states, and its weight in the filled states and at the Fermi level depends much on the projection."], "caution": "The crystal's structure or ground state is in some doubt; see the notes after the results.", "structure": {"cell": {"a": 4.414, "b": 6.796, "c": 14.53}, "sites": [["La", "2a", 0, 0, 0], ["La", "4j", 0.5, 0, 0.3636], ["Cu", "8l", 0, 0.3191, 0.338], ["Ge", "4h", 0, 0.1843, 0.5], ["Ge", "4i", 0, 0, 0.2157]], "relaxed_in": "r²SCAN", "starting_structure": "a calculated one from the Alexandria database"}, "values": {"filled_shells": {"La 5d": {"electrons_per_atom": 2.3, "centre_eV": -2.49, "lower_mark_eV": -7.7, "upper_mark_eV": -0.4}, "La 4f": {"electrons_per_atom": 0.2, "centre_eV": -1.67, "lower_mark_eV": -4.8, "upper_mark_eV": -0.3}, "Cu 3d": {"electrons_per_atom": 9.7, "centre_eV": -2.87, "lower_mark_eV": -3.6, "upper_mark_eV": -1.9}, "Ge 4s": {"electrons_per_atom": 1.4, "centre_eV": -8.33, "lower_mark_eV": -9.7, "upper_mark_eV": -4.4}, "Ge 4p": {"electrons_per_atom": 3.2, "centre_eV": -2.32, "lower_mark_eV": -5.6, "upper_mark_eV": -0.5}}, "states_at_the_fermi_level_per_eV_per_atom": 0.27, "mean_states_per_eV_per_atom_in_ranges_from_the_fermi_level": {"−1.5 to 0 eV": 0.68, "−0.3 to 0 eV": 0.35, "0 to 0.3 eV": 0.18, "0 to 1.5 eV": 0.28}, "shares_at_the_fermi_level_percent": {"La 5d": 40, "Ge 4p": 34, "Cu 3d": 15, "La 4f": 5, "Ge 4s": 1, "the rest": 5}, "states_at_the_fermi_level_per_eV_per_atom_of_its_element": {"La 5d": 0.4, "La 4f": 0.048, "Cu 3d": 0.11, "Ge 4s": 0.011, "Ge 4p": 0.25}}, "ground_state": {"method": "r²SCAN", "program": "our DFT code", "energy_above_hull_meV_per_atom": 49, "magnetic_order": "none"}, "notes_on_the_results": {"notes": ["Within 1.5 eV of the Fermi level the density of states, per eV and atom and averaged over about 0.1 eV, is highest (0.91) at −0.70 eV. Within 1.5 eV of the Fermi level it is lowest (0.13) at +0.30 eV.", "The remaining notes are on the crystal's structure and ground state.", "The crystal lies 49 meV per atom above another structure of this formula, one from OQMD in space group Immm too but with its atoms arranged differently."]}, "run_times": {"this_property": ["Our DFT code, r²SCAN single point with density of states (11 atoms, 9×9×9 k-mesh, 16×16×16 k-mesh for the density of states): 2.0 min on 16 vCPUs (Intel Xeon)."]}}